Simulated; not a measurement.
{"formula": "NiGeTe", "space_group": "Pmn2_1", "property": "band gap", "method": {"name": "HSE06, without phonons or spin–orbit coupling, but for the values that name the coupling", "program": "dft", "known_error": "In our tests HSE06 closed several narrow gaps, of up to 0.3 eV, and an optical one of 0.75 eV. A zero can also be false where the real crystal has a lower symmetry."}, "notes": ["The calculation keeps the crystal's symmetry, so it could miss a gap that needs orbitals or charges to order, or atoms to pair."], "values": {"band_gap_eV": 0.0, "band_gap_with_spin_orbit_eV": 0.0}, "structure": {"cell": {"a": 3.73, "b": 5.052, "c": 6.086}, "sites": [["Ni", "2a", 0, 0.236, 0], ["Ge", "2a", 0, 0.0254, 0.3535], ["Te", "2a", 0, 0.4546, 0.6282]], "relaxed_in": "r²SCAN", "starting_structure": "a calculated one from the Alexandria database"}, "ground_state": {"method": "r²SCAN", "program": "dft", "energy_above_hull_meV_per_atom": 61, "band_gap_eV": 0.0, "band_gap_with_spin_orbit_eV": 0.0, "magnetic_order": "none"}, "notes_on_the_results": {"notes": ["When HSE06 is made self-consistent with spin–orbit coupling, there is still no gap.", "The remaining notes are on the crystal's structure and ground state.", "Another structure of this formula, one built by analogy in space group Pbca, lies 35 meV per atom below the crystal."]}, "run_times": {"this_property": ["HSE06 single point with band energies (6 atoms, 180 k-points, bands at 10 k-points): 23 s on 16 vCPUs (AMD EPYC).", "HSE06 single point (6 atoms, 180 k-points): 29 s on 16 vCPUs (Intel Xeon).", "r²SCAN+SOC single point with band energies (6 atoms, 240 k-points, with a search for the band edges over many further k-points): 8 s on 16 vCPUs (AMD EPYC).", "HSE06+SOC single point with band energies (6 atoms, 180 k-points, bands at 2 k-points): 2.1 min on 16 vCPUs (AMD EPYC).", "Together these used 49 vCPU-minutes."]}}